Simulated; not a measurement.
{"formula": "GeTe2", "space_group": "I-42d", "property": "surface energy and band edges", "of": {"face": "(1 0 0)", "termination": "half a plane of Te, with Ge at 1.57 Å beneath it as cut"}, "method": {"name": "r²SCAN+rVV10 on a slab, with HSE06 for the band edges that are marked so", "program": "dft", "known_error": "In our tests on ten faces, ionisation energies were on average 0.4 eV off in HSE06 and 0.8 in r²SCAN, and up to 1.1 and 1.7 too low (MgO), and seven faces' affinities 0.3 and 0.4 eV off on average, and up to 0.9 and 1.2; the surface energy is untested."}, "notes": ["The cut leaves half of one plane on each side, and a face that ends in a whole plane can have very different values.", "The cut breaks 3.0 Ge–Te (2.60 Å) bonds per nm², for the two new faces together.", "The slab is bare and stoichiometric. A learned potential (PET-OMat) chose its cut and starting positions, from which r²SCAN+rVV10 relaxed it, with its middle held. A reconstruction may have been missed.", "The remaining notes are on the crystal's structure and ground state.", "With spin–orbit coupling a gap in r²SCAN+rVV10 is usually too narrow, so it needn't be nearer the real one than the gap without."], "caution": "The crystal's structure or ground state is in some doubt; see the notes after the results.", "structure": {"cell": {"a": 6.147, "c": 10.747}, "sites": [["Ge", "4a", 0, 0, 0], ["Te", "8d", 0.2611, 0.25, 0.125]], "relaxed_in": "r²SCAN+rVV10", "starting_structure": "a calculated one from the Alexandria database", "slab": {"atoms": 42, "thickness_A": 21.5, "surface_cell": {"a": 6.15, "b": 10.75, "gamma": 90.0}}}, "values": {"surface_energy_J_per_m2": 0.39, "ionisation_energy_eV": 4.74, "electron_affinity_eV": 4.35, "ionisation_energy_hse06_eV": 4.91, "electron_affinity_hse06_eV": 4.12, "gap_at_face_eV": 0.4, "tensile_surface_stress_averaged_over_directions_N_per_m": 0.4, "outer_atoms_move_out_from_slab_middle_A": {"Te": {"least": -0.32, "greatest": -0.01}}}, "ground_state": {"method": "r²SCAN+rVV10", "program": "dft", "energy_above_hull_meV_per_atom": 25, "magnetic_order": "none"}, "notes_on_the_results": {"notes": ["Relaxing forms new Te–Te bonds of 2.76 Å.", "The values leave out spin–orbit coupling, which takes the crystal's gap from 0.40 to 0.23 eV, and can move both band edges.", "Another cut of this face gives 0.43 J/m².", "The remaining notes are on the crystal's structure and ground state.", "In r²SCAN+rVV10, a gap as narrow as this crystal's is often half the real one, or less."]}, "run_times": {"this_property": ["The learned potential PET-OMat, first guess at the structure, which DFT may not use (6 atoms): 10 s on 4 vCPUs (AMD EPYC).", "The learned potential PET-OMat, screening and relaxations of candidate slabs, 3 runs (at most 128 atoms): from 54 s (1 face) to 5.8 min (13 faces) on 16 vCPUs, summing to 8.2 min.", "r²SCAN+rVV10 single point, 24 runs: from 16 s (30 atoms, 6 k-points, cell with vacuum) to 3.1 min (48 atoms, 40 k-points, cell with vacuum) on 16 vCPUs (AMD EPYC), summing to 22 min.", "r²SCAN+rVV10 single point, 7 runs: from 21 s (12 atoms, 112 k-points) to 2.7 min (30 atoms, 15 k-points, cell with vacuum) on 4 vCPUs, summing to 6.6 min.", "r²SCAN+rVV10 single point (36 atoms, 15 k-points, cell with vacuum): 4 s on one H100 GPU.", "r²SCAN+rVV10 relaxation in a fixed cell, 11 runs (cell with vacuum): from 45 s (18 atoms, 16 k-points, 8 steps) to 1.9 min (48 atoms, 8 k-points, 8 steps) on 16 vCPUs (AMD EPYC), summing to 15 min.", "r²SCAN+rVV10 relaxation in a fixed cell (30 atoms, 12 k-points, cell with vacuum, 7 steps): 2.2 min on 4 vCPUs (AMD EPYC).", "r²SCAN+rVV10 single point with band energies, 6 runs (cell with vacuum): from 50 s (24 atoms, 25 k-points, bands at 20 k-points) to 2.5 min (48 atoms, 16 k-points, bands at 20 k-points) on 16 vCPUs (AMD EPYC), summing to 11 min.", "r²SCAN+rVV10 single point with band energies, 2 runs (6 atoms, bands at 1 k-point): 13 s (75 k-points) and 16 s (5×5×5 k-mesh) on 4 vCPUs (AMD EPYC).", "HSE06 single point with band energies (6 atoms, 75 k-points, bands at 3 k-points): 19 s on 16 vCPUs (AMD EPYC).", "HSE06 single point, 5 runs (cell with vacuum): from 12 min (18 atoms, 9 k-points) to 46 min (30 atoms, 6 k-points) on 16 vCPUs (AMD EPYC), summing to 2.6 h.", "HSE06 single point, unfinished (36 atoms, 6 k-points, cell with vacuum): 5.0 h on 16 vCPUs (AMD EPYC).", "Together these used 137 vCPU-hours and 4 s of an H100.", "These runs were for 6 cuts of its faces together."]}}